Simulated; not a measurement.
{"formula": "Ca2CdTeO6", "space_group": "P2_1/c", "property": "lattice thermal conductivity", "of": {"temperature_K": 300}, "method": {"name": "the phonons' Boltzmann equation with three-phonon, four-phonon and isotope scattering, and wave-like tunnelling between branches, on forces from r²SCAN", "program": "The DFT code, phono3py 4.13 and FourPhonon 1.3, with our own scripts for the force constants", "known_error": "In our test of r²SCAN near 300 K on 44 crystals that are bonded in three dimensions, it lay typically 13% above single crystals' measured values and 50% above polycrystals', and one in ten was off by a factor of 2."}, "notes": ["The crystal is taken as perfectly ordered, and any mixing of its elements on one kind of site, as in a solid solution, would usually lower the conductivity, and greatly if their masses differ widely.", "The conductivity is a mean over directions, for the perfect lattice as it is at 0 K, whether or not that survives to this temperature.", "The force constants were fitted to the forces in 70 randomly displaced supercells, with Born charges found by perturbation theory with r²SCAN.", "The strongest bonds set the cubic forces' share, which says little of a loosely held atom.", "The carriers' medians are weighted by the heat that each mode carries, and that of the free path needn't be the product of the other two. These medians follow whichever modes still carry the heat, so more scattering can raise them.", "Branches are counted from the lowest at each wavevector.", "The phonons' mesh has 315 wavevectors, and a listed mode's share of the heat is that of all its equivalent wavevectors together. The modes nearest Γ also stand for the longer waves that the mesh misses, so their shares, and those of the lowest frequencies, depend on the mesh. The four-phonon rates are sampled at random, so the lifetime and share of a mode that is scattered mostly that way can be far off.", "Tunnelling between branches is in the conductivity, and is left out of the shares of the heat and of the medians.", "An element's sites are numbered in the order in which the structure lists them.", "Wavevectors q are in the reciprocal axes of the conventional cell.", "The values leave out spin–orbit coupling.", "The remaining notes are on the crystal's structure and ground state.", "The gap in r²SCAN is typically 20 to 30% too narrow, by our tests."], "structure": {"cell": {"a": 5.541, "b": 5.798, "c": 9.644, "beta": 124.38}, "sites": [["Ca", "4e", 0.2279, 0.058, 0.7452], ["Cd", "2a", 0, 0, 0], ["Te", "2d", 0.5, 0, 0.5], ["O", "4e", 0.1656, 0.1772, 0.4503], ["O", "4e", 0.2608, 0.7247, 0.4296], ["O", "4e", 0.3885, 0.0547, 0.2733]], "relaxed_in": "r²SCAN", "starting_structure": "a calculated one from the Open Quantum Materials Database"}, "values": {"conductivity_W_per_m_K": 2.4, "conductivity_by_axis_W_per_m_K": {"a": 2.4, "b": 2.5, "c": 2.3}, "principal_conductivities_W_per_m_K": [2.3, 2.5, 2.5], "isotopically_pure_conductivity_W_per_m_K": 2.5, "conductivity_in_100_nm_grains_W_per_m_K": 2.0, "conductivity_by_axis_within_one_100_nm_grain_W_per_m_K": {"a": 2.0, "b": 2.1, "c": 1.9}, "frequency_below_which_heat_is_carried_in_100_nm_grains_cm-1": {"50%": 70, "90%": 284}, "percent_of_heat_by_the_lowest_three_branches_in_100_nm_grains": 61, "lattice_thermal_diffusivity_mm2_per_s": 0.96, "isochoric_heat_capacity_MJ_per_m3_K": 2.55, "heat_carriers": {"median_free_path_nm": 18, "median_speed_km_per_s": 3.0, "median_lifetime_ps": 4.9, "percent_of_heat_capacity_that_carries_half_the_heat": 0.51}, "frequency_below_which_heat_is_carried_cm-1": {"50%": 58, "90%": 232}, "percent_of_heat_by_frequency_cm-1": {"0 to 50": 37, "50 to 100": 38, "100 to 150": 9, "150 to 200": 4, "200 to 250": 3, "250 to 300": 2, "300 to 350": 1, "350 to 400": 0, "400 to 450": 1, "over 450": 5}, "percent_of_heat_by_branch": {"1": 20, "2": 25, "3": 25, "4": 3, "5": 2, "6": 2, "7 to 60": 24}, "modes_that_carry_the_most_heat": [{"branch": 3, "at": "q = (0, 1/7, 0)", "equivalent_wavevectors": 2, "frequency_cm-1": 54, "speed_km_per_s": 6.3, "lifetime_ps": 11, "percent_of_heat": 4.6}, {"branch": 3, "at": "q = (1/9, 0, −1/5)", "equivalent_wavevectors": 2, "frequency_cm-1": 47, "speed_km_per_s": 5.9, "lifetime_ps": 13, "percent_of_heat": 4.0}, {"branch": 3, "at": "q = (1/9, 0, 0)", "equivalent_wavevectors": 2, "frequency_cm-1": 50, "speed_km_per_s": 6.0, "lifetime_ps": 12, "percent_of_heat": 3.9}, {"branch": 3, "at": "q = (0, 0, 1/5)", "equivalent_wavevectors": 2, "frequency_cm-1": 49, "speed_km_per_s": 5.8, "lifetime_ps": 8.7, "percent_of_heat": 2.7}, {"branch": 3, "at": "q = (0, 1/7, 1/5)", "equivalent_wavevectors": 4, "frequency_cm-1": 73, "speed_km_per_s": 5.6, "lifetime_ps": 5.1, "percent_of_heat": 2.7}, {"branch": 2, "at": "q = (0, 1/7, 0)", "equivalent_wavevectors": 2, "frequency_cm-1": 30, "speed_km_per_s": 3.5, "lifetime_ps": 19, "percent_of_heat": 2.5}, {"branch": 2, "at": "q = (0, 0, 1/5)", "equivalent_wavevectors": 2, "frequency_cm-1": 30, "speed_km_per_s": 3.5, "lifetime_ps": 21, "percent_of_heat": 2.4}, {"branch": 2, "at": "q = (1/9, 1/7, 0)", "equivalent_wavevectors": 4, "frequency_cm-1": 40, "speed_km_per_s": 3.4, "lifetime_ps": 12, "percent_of_heat": 2.3}], "heat_capacity_weighted_anharmonic_linewidth_percent_of_frequency": 3.7, "cubic_forces_at_classical_thermal_displacements_percent_of_harmonic": 15, "four_phonon_percent_of_heat_carrying_phonons_scattering": 18, "tunnelling_percent_of_conductivity": 21}, "ground_state": {"method": "r²SCAN", "program": "dft", "energy_above_hull_meV_per_atom": 0, "magnetic_order": "none"}, "notes_on_the_results": {"notes": ["The direction of the lowest principal value lies 20° from c.", "The conductivity would be 20% higher without four-phonon scattering, and unchanged in the relaxation-time approximation.", "Our own correction for the longest sound waves, which phono3py's mesh samples poorly, gives 15% of the conductivity.", "The grains' walls are taken to scatter every phonon. The conductivity in grains includes 0.51 W/(m K) of tunnelling, which was calculated again with the walls' scattering added to the modes' widths. The values by axis within one grain include tunnelling.", "Tunnelling isn't calculated again for the mean values without four-phonon scattering and with one isotope of each element, but is held at 0.51 W/(m K).", "By the fitted force constants, the lowest optical mode at Γ is 88 cm⁻¹, with 42% of its kinetic energy on Te, 33% on O (18% on O1 and 10% on O2) and 18% on Ca; and the lowest mode of the waves that double the cell, at q = (1/2, 0, 0), is 48 cm⁻¹, with 46% of its kinetic energy on Cd, 37% on O (16% on O1 and 11% on O3) and 17% on Ca. A mode can be low because its atoms are heavy, so these shares needn't show which atom is held most loosely.", "A separate calculation of its harmonic spectrum, by frozen waves, found no imaginary mode at its own wavevectors."]}, "run_times": {"this_property": ["Drawing of randomly displaced supercells: 3 s on 4 vCPUs (AMD EPYC).", "r²SCAN single point, 74 runs: from 6 s (80 atoms, 4 k-points) to 23 s (100 atoms, 2×2×2 k-mesh) on 16 vCPUs, summing to 16 min.", "r²SCAN DFPT permittivity and Born charges with their ground state (20 atoms, 60 k-points, further k-points of its own for the field's response): 26 s on 16 vCPUs (AMD EPYC).", "phono3py and FourPhonon, phonon Boltzmann transport with three-phonon scattering and randomly sampled four-phonon processes, after a fit of force constants to given forces (20 atoms, 315 three-phonon q-points): 5.2 min on 16 vCPUs (Intel Xeon).", "Together these used 5.8 vCPU-hours."]}}